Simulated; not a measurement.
{"formula": "K3Np2TiS6", "space_group": "C2/m", "property": "relaxed structure and formation energy", "method": {"name": "r²SCAN", "program": "dft", "known_error": "On compounds of Pa to Cm in our tests, with or without rVV10, it missed over 50 measured formation enthalpies by 0.07 to 0.08 eV per atom and 147 volumes by 2.2% on average."}, "notes": ["A learned potential took the relaxation's first steps, and DFT finished it. No distortion of lower symmetry was looked for, except any that an order of spins or orbitals brings, so the crystal may be unstable against one.", "The values with spin–orbit coupling rest on a further run, with no atom moved and the spins started along c. All the others leave it out. With Pa to Cm we haven't tested the coupling's effect on the formation energy against measurement, and it can differ much between functionals and between programs.", "The hull is built from a list of measured and predicted phases of these elements, in the same method. Most of those were relaxed by a learned potential and then loosely by DFT, which in a few left the potential's cell as it was.", "In our tests the cohesive energies of 22 transition metals missed by 0.4 eV per atom on average, and a compound carries its elements' errors in proportion.", "In our tests the cohesive energies of Th to Cm missed by up to 1 eV per atom.", "A label such as K1 counts that element's sites, in the structure's order.", "The formation energy is relative to bcc K, α-Np, ω-Ti (lower in r²SCAN than its usual form) and orthorhombic S₈.", "Our list of phases has no other structure of this formula, so none was compared.", "A partly filled 5f shell has several states in r²SCAN, and a calculation can end in one that is up to 0.1 eV per atom above the lowest, with another gap and another ranking of the magnetic orders.", "The moments on neptunium are the spins alone, without the orbital moment, which opposes the spin and is usually as large or larger. The real moments on neptunium, and their order, may be quite different, or they may vanish.", "Neptunium has no stable isotope, so this crystal is radioactive.", "With spin–orbit coupling a gap in r²SCAN is usually too narrow, so it needn't be nearer the real one than the gap without.", "r²SCAN can choose the wrong magnetic order, or give one to a crystal that really has none."], "caution": "Some of these results are doubtful; see the notes after them.", "values": {"formation_energy_eV_per_atom": -1.825, "energy_above_hull_meV_per_atom": 39, "cohesive_energy_eV_per_atom": 4.63, "band_gap_eV": 0.19, "gap_is_direct": false, "least_direct_gap_eV": 0.34, "density_g_per_cm3": 4.51, "volume_Å3_per_atom": 25.51, "magnetic_order": "ferromagnetic", "kind_of_order_is_decided_in_this_method": false, "net_moment_μB_per_formula_unit": 9.0, "formation_energy_with_spin_orbit_eV_per_atom": -1.796, "band_gap_with_spin_orbit_eV": 0.0, "dimensions_of_bonding": 3, "is_polar": false, "nearest_neighbours_Å": {"Ti–S": 2.59, "Np–S": 2.8, "K–S": 3.14}, "neighbours": {"K1": "6 S (4 at 3.14 and 2 at 3.30 Å) [KS₆ octahedron, angles 73 to 107°]", "K2": "6 S (4 at 3.15 and 2 at 3.30 Å) [KS₆ octahedron, angles 73 to 104°]", "Np": "6 S (2 at 2.80 and 4 at 2.82 Å) [NpS₆ octahedron, angles 79 to 96°]", "Ti": "6 S (4 at 2.59 and 2 at 2.63 Å) [TiS₆ octahedron]", "S1": "1 Ti at 2.63 Å, 2 Np at 2.80 Å and 3 K (2 at 3.15 and 1 at 3.30 Å)", "S2": "1 Ti at 2.59 Å, 2 Np at 2.82 Å and 3 K (1 at 3.14, 1 at 3.15 and 1 at 3.30 Å)"}, "shortest_distances_of_other_pairs_Å": {"Np–Np": 3.98, "K–K": 3.98}, "lowest_mixture_of_other_formulas": [{"formula": "KNpS2", "space_group": "R-3m", "share_of_atoms": 0.667, "formation_energy_eV_per_atom": -1.984, "structure_is_from": "Alexandria"}, {"formula": "K5Ti2S6", "space_group": "C2/c", "share_of_atoms": 0.197, "formation_energy_eV_per_atom": -1.588, "structure_is_from": "Alexandria"}, {"formula": "KTi12S16", "space_group": "P-1", "share_of_atoms": 0.11, "formation_energy_eV_per_atom": -1.688, "structure_is_by_analogy": true}, {"formula": "KTi2S4", "space_group": "Pmmn", "share_of_atoms": 0.026, "formation_energy_eV_per_atom": -1.649, "structure_is_by_analogy": true}], "energy_above_that_mixture_meV_per_atom": 39}, "structure": {"cell": {"a": 6.946, "b": 12.045, "c": 7.689, "beta": 107.85}, "sites": [["K", "2a", 0, 0, 0], ["K", "4g", 0, 0.3307, 0], ["Np", "4h", 0, 0.1651, 0.5], ["Ti", "2d", 0, 0.5, 0.5], ["S", "4i", 0.2552, 0, 0.7018], ["S", "8j", 0.2201, 0.3457, 0.699]], "relaxed_in": "r²SCAN", "before_relaxation": {"source": "a calculated one from the Alexandria database", "left_out_as_compressed": true, "compared_with": "the relaxed cell, which is over 3% larger"}}, "notes_on_the_results": {"notes": ["Through its 6 S, Np shares edges with 3 Np and 3 Ti. Through its 6 S, Ti shares edges with 6 Np. That count leaves out K.", "The magnetic order is undecided, since an order that lay near or below parallel spins in rougher runs has no final run on this structure.", "A distortion to a lower symmetry strains the crystal by up to 0.5% and shifts atoms by up to 0.04 Å, which is averaged out in the structure that is given. Before that averaging, Ti has 6 S (2 at 2.54 and 4 at 2.63 Å); Np has 6 S (2 at 2.79, 2 at 2.80 and 2 at 2.85 Å).", "The band gap is indirect, from Γ to the zone-boundary point k = (0, 1, 0). Both edges of the gap belong to the majority spin. The least direct gap within one spin lies at the zone-boundary point k = (0, 1, 0). r²SCAN puts the filled 5f levels of neptunium too high and the empty ones too low, so the real gap may be much wider than r²SCAN's. Here k is in the reciprocal axes of the conventional cell.", "With spin–orbit coupling any gap is at most 0.05 eV."]}, "run_times": {"relaxation_and_ground_state": ["The learned potential PET-OMat, first guess at the structure, which DFT may not use (12 atoms): 11 s on 4 vCPUs (AMD EPYC).", "r²SCAN single point (12 atoms, 40 k-points, spin-polarised): 81 s on 4 vCPUs (Intel Xeon).", "r²SCAN single point, 21 runs (spin-polarised): from 31 s (12 atoms, 160 k-points, light settings) to 9.0 min (24 atoms, 90 k-points, light settings) on 16 vCPUs, summing to 51 min.", "r²SCAN relaxation, 2 runs (spin-polarised, 7 steps): 4.6 min (12 atoms, 180 k-points) and 10 min (24 atoms, 36 k-points) on 16 vCPUs (Intel Xeon).", "r²SCAN single point with band energies, 3 runs (12 atoms, spin-polarised): from 34 s (48 k-points, bands at 16 k-points) to 2.4 min (160 k-points, bands at 250 k-points) on 16 vCPUs (Intel Xeon), summing to 4.5 min.", "r²SCAN+SOC single point with band energies (12 atoms, 48 k-points, bands at 16 k-points): 5.4 min on 16 vCPUs (Intel Xeon).", "Together these used 20 vCPU-hours."]}}